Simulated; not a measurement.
{"formula": "Bi6Ti3MoO18", "space_group": "P1", "property": "band gap under pressure", "method": {"name": "r²SCAN, from cells of slightly less and more volume with the shape and atoms relaxed, at 0 K", "program": "dft", "known_error": "In our tests of r²SCAN on nine mostly stiff crystals without moments, the gap's dE/d ln V was on average 1.0 eV from the measured one and its dE/dP 7 meV per GPa, though a soft crystal's error per GPa can be many times that."}, "notes": ["The slopes leave out spin–orbit coupling, which can change them."], "caution": "Some of these results are doubtful; see the notes after them.", "values": {"gap_slope_with_pressure_meV_per_GPa": null, "gap_slope_with_log_volume_eV": null, "least_direct_gap_slope_with_log_volume_eV": 4.03, "hydrostatic_bulk_modulus_GPa": 71.2}, "structure": {"cell": {"a": 5.38, "b": 5.434, "c": 12.857, "alpha": 90.22, "beta": 101.76, "gamma": 89.95}, "sites": [["Bi", "1a", 0, 0, 0], ["Bi", "1a", 0.0545, 0.4996, 0.2022], ["Bi", "1a", 0.2609, 0.5013, 0.5866], ["Bi", "1a", 0.4579, 0.5191, -0.0007], ["Bi", "1a", 0.5963, 0.0157, 0.2058], ["Bi", "1a", 0.7419, 0.0021, 0.591], ["Ti", "1a", 0.1697, 0.9506, 0.4245], ["Ti", "1a", 0.3489, 0.9668, 0.775], ["Ti", "1a", 0.6781, 0.4482, 0.4249], ["Mo", "1a", 0.8446, 0.455, 0.7784], ["O", "1a", 0.0402, 0.697, 0.7415], ["O", "1a", 0.0539, 0.9522, 0.2866], ["O", "1a", 0.1076, 0.2085, 0.7429], ["O", "1a", 0.2596, 0.7307, 0.1021], ["O", "1a", 0.2782, 0.2347, 0.1023], ["O", "1a", 0.3381, 0.9033, 0.6142], ["O", "1a", 0.3534, 0.9151, 0.917], ["O", "1a", 0.3848, 0.6358, 0.4396], ["O", "1a", 0.4783, 0.1362, 0.4416], ["O", "1a", 0.5641, 0.6299, 0.7829], ["O", "1a", 0.6479, 0.1406, 0.7822], ["O", "1a", 0.6567, 0.4332, 0.2865], ["O", "1a", 0.6953, 0.4066, 0.6119], ["O", "1a", 0.7635, 0.7346, 0.1023], ["O", "1a", 0.7818, 0.2368, 0.1035], ["O", "1a", 0.9192, 0.709, 0.4693], ["O", "1a", 0.9738, 0.21, 0.4705], ["O", "1a", 0.9813, 0.438, 0.918]], "relaxed_in": "r²SCAN", "starting_structure": "a guess, made by putting other elements into another crystal's structure, and relaxing or resizing it with learned potentials"}, "ground_state": {"method": "r²SCAN", "program": "dft", "energy_above_hull_meV_per_atom": 5, "band_gap_eV": 2.42, "band_gap_with_spin_orbit_eV": 2.41, "magnetic_order": "none"}, "notes_on_the_results": {"notes": ["With 2% less and more volume (steps of 0.02 in ln V), and the shape and atoms relaxed, the pressure changes by +1.53 and −1.31 GPa, which is a bulk modulus of 71.2 GPa. Each 1% of volume changes a by 0.25%, b by 0.36% and c by 0.38%, and the angles too.", "The r²SCAN gap changes by −109 meV when squeezed and by +89 meV when stretched. Those make no single slope, as the bottom of the conduction bands moves to another k-point when stretched. The squeezed side alone gives a dE/d ln V of 5.45 eV and the stretched side 4.43, and neither counts as a result.", "The least direct gap changes by −79 meV when squeezed and by +83 meV when stretched, so its dE/d ln V is 4.03 eV and its dE/dP is −56.6 meV per GPa.", "The remaining notes are on the crystal's structure and ground state.", "Without spin–orbit coupling, a wide gap in r²SCAN of an oxide of Bi is typically within about 10% of the measured edge of absorption."]}, "run_times": {"this_property": ["r²SCAN relaxation in a fixed cell, 9 runs (28 atoms, 112 k-points): from 87 s (7 steps) to 6.2 min (9 steps) on 16 vCPUs, summing to 37 min.", "r²SCAN single point with band energies, 3 runs (28 atoms): from 44 s (30 k-points, bands at 59 k-points) to 58 s (32 k-points, bands at 58 k-points) on 16 vCPUs (Intel Xeon), summing to 2.5 min.", "Together these used 11 vCPU-hours."]}}